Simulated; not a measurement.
{"formula": "SrFe4Ge6", "space_group": "I-42m", "property": "altermagnetism and spin splitting", "method": {"name": "r²SCAN", "program": "dft", "known_error": "Its classing of a given order agreed with a second analysis for all 137 antiferromagnets in our tests, so it is as sure as the calculated order and structure."}, "notes": ["The remaining notes are on the crystal's structure and ground state.", "r²SCAN puts the magnetic metals Cr, Fe and Co too low in energy beside many of their compounds, so one that has been made can seem unstable, most of all where that element is among its competing phases.", "r²SCAN can give a metal moments that are too large, or that the real one lacks, and can choose the wrong order."], "caution": "The crystal's structure or ground state is in some doubt; see the notes after the results.", "structure": {"cell": {"a": 6.393, "c": 8.784}, "sites": [["Sr", "2a", 0, 0, 0], ["Fe", "8i", 0.1541, 0.1541, 0.4131], ["Ge", "4c", 0, 0.5, 0], ["Ge", "8i", 0.1901, 0.1901, 0.6996]], "relaxed_in": "r²SCAN", "starting_structure": "a calculated one from the Alexandria database"}, "values": {"is_altermagnet": false}, "ground_state": {"method": "r²SCAN", "program": "dft", "energy_above_hull_meV_per_atom": 166, "magnetic_order": "antiferromagnetic"}, "notes_on_the_results": {"notes": ["In the calculated order, spins are parallel out to 2.79 Å, and opposed in half of the Fe–Fe pairs at 4.46 Å and in all at 4.68 Å. The real crystal's pattern can be another.", "It isn't an altermagnet, since a translation takes one spin's atoms to the other's, which makes the two spins' bands the same at every k-point. Of the orders that were searched, the best altermagnet lies 38 meV per Fe higher. That compares the best order of each sort on the structure and k-points of the search's rougher runs, and so leaves out what each gains by relaxing.", "The remaining notes are on the crystal's structure and ground state.", "In its magnetic order, a distortion strains the crystal by up to 0.4% and shifts atoms by up to 0.04 Å, which is averaged out in the structure that is given."]}}